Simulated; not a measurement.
{"formula": "SmTiO3", "space_group": "Pnma", "property": "orbital make-up of the electronic states", "method": {"name": "r²SCAN+U (U = 1.4 eV on Ti), with Löwdin's projections of the states", "program": "our DFT code", "known_error": "In our tests on eleven compounds of Cr to Ni, VASP's U, which acts on other orbitals than our DFT code's, gave the d states 1 to 9 points more of the valence edge, in one made the lowest empty state another band's, and moved the d states' centre up by up to 0.4 eV and the anion's p down by up to 0.6 in the five where those were compared, while another choice of orbitals often changes a share by 10 to 60% of itself."}, "notes": ["Our DFT code projects the states on free atoms' orbitals, made orthogonal by Löwdin's method, and our own script averages over energy, so counts and shares are approximate.", "A shell's centre is the mean energy of the middle 80% of its filled states, over all its element's atoms, and its marks are the means around their 10% and 90% points. Its count includes its share of the bonds, so a formally empty shell has one too.", "What a shell has below the lowest energy that is counted, as in the 2s bands of N, O and F, is left out, so its count can be short.", "Energies are from the valence-band top, and states are counted down to −12 eV. A shell may have gaps between its marks, so its centre is a mean and needn't be a level. Weight in a distant band can pull a mark far out, and the centre too.", "The U lowers the filled states of the shell that it acts on and raises the empty ones, so these figures depend on its size.", "The shares of the highest filled and the lowest empty state are means over any states that are degenerate with them. Those within 0.3 eV can differ, since a flatter band nearby can outweigh that state.", "The rest of the states lies in shells that aren't named, such as most elements' outer s, or in no orbital, as between the atoms. Most metals' empty p shells aren't projected on, so their neighbours' counts and shares take in part of that weight.", "The d shell of Sm is wide enough to take in part of the neighbours' states, so its weight in the filled states can be too high.", "The remaining notes are on the crystal's structure and ground state.", "Sm is calculated as trivalent, with its 4f electrons held in the core, so their moment and levels are left out. Its PAW file is pslibrary's, regenerated with an added f projector that was set by agreement with VASP.", "Sm's empty 4f level may really lie below the conduction band, and narrow the gap.", "r²SCAN+U can choose the wrong magnetic order, or give one to a crystal that really has none.", "A U can give moments to a compound with one d electron that really has none, as it does the metal SrVO₃, and VO₂, whose ions really pair."], "caution": "The crystal's structure or ground state is in some doubt; see the notes after the results.", "structure": {"cell": {"a": 5.774, "b": 7.699, "c": 5.422}, "sites": [["Sm", "4c", 0.0712, 0.25, 0.4787], ["Ti", "4a", 0, 0, 0], ["O", "4c", 0.4668, 0.25, 0.6108], ["O", "8d", 0.1937, 0.5524, 0.6955]], "relaxed_in": "r²SCAN+U (U = 1.4 eV on Ti)", "starting_structure": "a calculated one from the Materials Project"}, "values": {"filled_shells": {"Sm 5d": {"electrons_per_atom": 1.2, "centre_eV": -5.45, "lower_mark_eV": -6.7, "upper_mark_eV": -3.8}, "Ti 3d": {"electrons_per_atom": 2.1, "centre_eV": -3.62, "lower_mark_eV": -6.4, "upper_mark_eV": -0.1}, "O 2p": {"electrons_per_atom": 5.0, "centre_eV": -4.91, "lower_mark_eV": -6.4, "upper_mark_eV": -3.6}}, "shares_within_0.3_eV_of_the_valence_band_top_percent": {"Ti 3d": 77, "O 2p": 17, "Sm 5d": 4, "the rest": 2}, "shares_within_0.3_eV_of_the_conduction_band_bottom_percent": {"Ti 3d": 86, "O 2p": 7, "Sm 5d": 6, "the rest": 2}, "shares_of_the_highest_filled_state_percent": {"Ti 3d": 77, "O 2p": 17, "Sm 5d": 5, "the rest": 2}, "shares_of_the_lowest_empty_state_percent": {"Ti 3d": 94, "O 2p": 4, "Sm 5d": 2, "the rest": 1}, "other_spins_edge_below_the_valence_band_top_eV": 3.12, "other_spins_edge_above_the_conduction_band_bottom_eV": 0.51, "top_and_bottom_have_opposite_spins": false}, "ground_state": {"method": "r²SCAN+U", "program": "our DFT code", "energy_above_hull_meV_per_atom": 0, "magnetic_order_without_4f_moments": "ferromagnetic"}, "notes_on_the_results": {"notes": ["The remaining notes are on the crystal's structure and ground state.", "The lowest calculated mixture of competing phases rests on the fitted energy of Ti, with which that metal's compounds are usually off by 0.1 eV for each of its atoms, and seldom by over 0.3. Alloys and other metal-rich compounds of Ti are left out in r²SCAN+U, and one of them might lower the mixture.", "The electrons with a U may settle in several states, and this is the lowest that a search found in this cell."]}, "run_times": {"this_property": ["Our DFT code, r²SCAN+U single point with density of states (20 atoms, 100 k-points, 800-point k-mesh for the density of states, spin-polarised): 69 s on 16 vCPUs (AMD EPYC)."]}}